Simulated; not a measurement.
{"formula": "CuScSnTe3", "space_group": "Cmcm", "property": "relaxed structure and formation energy", "method": {"name": "r²SCAN+rVV10", "program": "our DFT code"}, "notes": ["A learned potential took the relaxation's first steps, and DFT finished it. No distortion of lower symmetry was looked for, except any that an order of spins or orbitals brings, so the crystal may be unstable against one.", "The values with spin–orbit coupling rest on a further run, with no atom moved. All the others leave it out. In our tests on six compounds, our DFT code and VASP differed by 0.01 eV per atom on average in the coupling's effect on the formation energy.", "The hull is built from a list of measured and predicted phases of these elements, in the same method. Most of those were relaxed by a learned potential and then loosely by DFT, which in a few left the potential's cell as it was.", "In our tests the cohesive energies of 22 transition metals missed by 0.4 eV per atom on average, and a compound carries its elements' errors in proportion.", "A label such as Te1 counts that element's sites, in the structure's order.", "The formation energy is relative to fcc Cu, hcp Sc (ferromagnetic in r²SCAN+rVV10, unlike the real metal; the moments lower that metal by about 40 meV per Sc atom), grey Sn and trigonal Te.", "Our list of phases has no other structure of this formula, so none was compared.", "r²SCAN+rVV10 puts Cu's and Ag's filled d levels too high, so such a compound's gap is typically 0.6 to 1.1 eV too narrow, and can close.", "With spin–orbit coupling a gap in r²SCAN+rVV10 is usually too narrow, so it needn't be nearer the real one than the gap without."], "caution": "Some of these results are doubtful; see the notes after them.", "structure": {"cell": {"a": 4.147, "b": 14.167, "c": 10.707}, "sites": [["Cu", "4c", 0, 0.4711, 0.25], ["Sc", "4a", 0, 0, 0], ["Sn", "4c", 0, 0.766, 0.25], ["Te", "4c", 0, 0.084, 0.25], ["Te", "8f", 0, 0.3589, 0.0581]], "relaxed_in": "r²SCAN+rVV10", "before_relaxation": {"source": "a calculated one from the Open Quantum Materials Database", "space_group": "Cmcm", "cell": {"a": 4.163, "b": 14.345, "c": 10.72}, "sites": [["Cu", "4c", 0, 0.4688, 0.25], ["Sc", "4a", 0, 0, 0], ["Sn", "4c", 0, 0.766, 0.25], ["Te", "4c", 0, 0.083, 0.25], ["Te", "8f", 0, 0.3582, 0.0549]]}}, "values": {"formation_energy_eV_per_atom": -0.668, "energy_above_hull_meV_per_atom": 46, "cohesive_energy_eV_per_atom": 3.89, "band_gap_eV": 0.21, "gap_is_direct": false, "least_direct_gap_eV": 0.72, "density_g_per_cm3": 6.44, "volume_Å3_per_atom": 26.21, "magnetic_order": "none", "formation_energy_with_spin_orbit_eV_per_atom": -0.657, "band_gap_with_spin_orbit_eV": 0.07, "least_direct_gap_with_spin_orbit_eV": 0.6, "dimensions_of_bonding": 3, "is_polar": false, "nearest_neighbours_Å": {"Cu–Te": 2.6, "Sc–Te": 2.93, "Sn–Te": 3.2}, "neighbours": {"Cu": "4 Te (2 at 2.60 and 2 at 2.62 Å), 4 Sc at 3.41 Å and 2 Sn at 3.57 Å [CuTe₄ tetrahedron, angles 105 to 112°]", "Sc": "6 Te (2 at 2.93 and 4 at 2.95 Å) and 4 Cu at 3.41 Å [ScTe₆ octahedron, angles 85 to 95°]", "Sn": "8 Te (4 at 3.20, 2 at 3.31 and 2 at 3.74 Å) and 2 Cu at 3.57 Å", "Te1": "2 Cu at 2.62 Å (105° apart), 2 Sc at 2.93 Å and 2 Sn at 3.31 Å", "Te2": "1 Cu at 2.60 Å, 2 Sc at 2.95 Å and 3 Sn (2 at 3.20 and 1 at 3.74 Å)"}, "lowest_mixture_of_other_formulas": [{"formula": "Sc2Te3", "space_group": "Fddd", "share_of_atoms": 0.417, "formation_energy_eV_per_atom": -1.442, "structure_is_from": "the Materials Project"}, {"formula": "SnTe", "space_group": "Fm-3m", "share_of_atoms": 0.267, "formation_energy_eV_per_atom": -0.283, "structure_is_from": "the Materials Project"}, {"formula": "Cu5Sn2Te7", "space_group": "C2", "share_of_atoms": 0.233, "formation_energy_eV_per_atom": -0.16, "structure_is_from": "the Materials Project"}, {"formula": "Cu", "share_of_atoms": 0.083}], "energy_above_that_mixture_meV_per_atom": 46}, "notes_on_the_results": {"notes": ["With a gap as narrow as this crystal's, r²SCAN+rVV10 can put the wrong valley lowest, as it does in Ge.", "Through its 4 Te, Cu shares edges with 4 Sc and 3 Sn, and corners with 2 Cu (Cu–Te–Cu 105°) and 4 Sn. Through its 6 Te, Sc shares edges with 4 Cu, 2 Sc and 6 Sn, and corners with 2 Sc (Sc–Te–Sc 132°) and 4 Sn. Through its 8 Te, Sn shares faces with 2 Sn, edges with 3 Cu, 6 Sc and 4 Sn, and corners with 4 Cu and 4 Sc.", "No moments survive from a start with parallel spins.", "The band gap is indirect, from the zone-boundary point k = (0, 1, 0) to the zone-boundary point k = (0.5, 0.5, 0). The least direct gap lies at the zone-boundary point k = (0, 1, 0). Here k is in the reciprocal axes of the conventional cell."], "on_the_method": {"known_error": "On compounds with a large volume per atom in our tests, it missed measured formation enthalpies by 0.06 eV per atom and volumes by 1.7% on average. Its competing phases and elements may have used any of our builds. Put on one zero, their energies agreed within 0.13 meV per atom in nine of ten, but about one magnetic run in fifty ended in another state."}}, "run_times": {"relaxation_and_ground_state": ["The learned potential PET-MAD, first guess at the structure, which DFT may not use (12 atoms): 9 s on 4 vCPUs (Intel Xeon).", "Our DFT code, r²SCAN+rVV10 single point, 4 runs (12 atoms, 48 k-points): from 8 s (light settings) to 25 s (spin-polarised) on 4 vCPUs (AMD EPYC), summing to 69 s.", "Our DFT code, r²SCAN+rVV10 single point (12 atoms, 192 k-points): 9 s on 16 vCPUs (AMD EPYC).", "Our DFT code, r²SCAN+rVV10 relaxation, 2 runs (12 atoms): 10 s (144 k-points, 2 steps) and 17 s (81 k-points, 8 steps) on 16 vCPUs (AMD EPYC).", "Our DFT code, r²SCAN+rVV10 single point with band energies, 2 runs (12 atoms, 96 k-points): 10 s (bands at 26 k-points) and 14 s (bands at 99 k-points) on 16 vCPUs (AMD EPYC).", "Our DFT code, r²SCAN+rVV10+SOC single point with band energies, 2 runs (12 atoms, 48 k-points): 15 s (bands at 12 k-points) and 18 s (with a search for the band edges over many further k-points) on 16 vCPUs (AMD EPYC).", "Together these used 30 vCPU-minutes."]}}